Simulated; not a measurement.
{"formula": "Ca7NbSi4O17F", "space_group": "Pc", "property": "point defect", "of": {"defect": "Ca vacancy", "site": ["Ca", "2a", 0, 0.1197, 0]}, "method": {"name": "r²SCAN supercell at one k-point, searched from several starting structures in PBEsol, corrected for its size, and set against HSE06's band edges", "program": "VASP 6.6.1, with our DFT code for the band edges and the permittivity, and pydefect 0.10.1 for the correction", "known_error": "This sort of defect wasn't checked systematically, but donors' levels deeper than 0.1 eV were 0.4 eV from measured ones on average, and anion vacancies' 0.6 eV, and localised holes were up to 0.8 eV too deep; formation energies were 0.5 eV off for Schottky and Frenkel pairs, nearly all in halides, and a like calculation of neutral oxygen vacancies was 0.8 eV off."}, "notes": ["At a charge of 0 or above, the vacancy's holes can bond the anions around it in many ways. So further starting structures brought those anions together, or moved one towards the empty site. The most promising new structures, if any, were also relaxed in r²SCAN, and count where it finds them clearly lower. A still lower one isn't ruled out.", "Its structure at a charge of 0 isn't described here, and may differ by bonds that are broken or made. Only the nearest neighbours are listed, so longer bonds may be left out. In such a compound of Nb, HSE06's gap may be too wide as well as too narrow, and the levels' depths err with it. The edges' error also passes into the formation energies of charged states, and of those with a shallow or localised carrier.", "The remaining notes are on the crystal's structure and ground state.", "In a wide-gap oxide of Ti, V, Nb, Ta, Mo or W, the gap in r²SCAN is typically 0 to 15% below the measured edge of absorption, by our tests."], "caution": "Some of these results are doubtful; see the notes after them.", "structure": {"cell": {"a": 7.382, "b": 10.436, "c": 10.824, "beta": 109.7}, "sites": [["Ca", "2a", 0, 0.1197, 0], ["Ca", "2a", 0.1358, 0.3345, 0.7345], ["Ca", "2a", 0.2054, 0.1479, 0.3773], ["Ca", "2a", 0.3299, 0.3643, 0.152], ["Ca", "2a", 0.5132, 0.1294, 0.9783], ["Ca", "2a", 0.647, 0.3466, 0.7478], ["Ca", "2a", 0.7135, 0.1677, 0.3908], ["Nb", "2a", 0.8258, 0.3603, 0.1271], ["Si", "2a", 0.0321, 0.4321, 0.4495], ["Si", "2a", 0.3347, 0.0535, 0.6924], ["Si", "2a", 0.4492, 0.4458, 0.4323], ["Si", "2a", 0.8959, 0.0581, 0.7018], ["O", "2a", 0.0158, 0.2805, 0.4687], ["O", "2a", 0.0565, 0.2629, 0.1862], ["O", "2a", 0.1131, 0.0306, 0.6942], ["O", "2a", 0.2602, 0.4733, 0.4776], ["O", "2a", 0.3155, 0.002, 0.5481], ["O", "2a", 0.3912, 0.2021, 0.727], ["O", "2a", 0.4181, 0.4694, 0.8011], ["O", "2a", 0.4561, 0.0348, 0.3138], ["O", "2a", 0.4541, 0.2974, 0.3941], ["O", "2a", 0.6244, 0.4877, 0.5627], ["O", "2a", 0.6418, 0.271, 0.1788], ["O", "2a", 0.7518, 0.2797, 0.9635], ["O", "2a", 0.7622, 0.0058, 0.5608], ["O", "2a", 0.8745, 0.2091, 0.7253], ["O", "2a", 0.9067, 0.4871, 0.3052], ["O", "2a", 0.9031, 0.0236, 0.3302], ["O", "2a", 1.0053, 0.4953, 0.0756], ["F", "2a", 0.233, 0.2528, 0.9564]], "relaxed_in": "r²SCAN", "starting_structure": "a measured one from the Crystallography Open Database"}, "values": {"host_band_gap_eV": 5.59, "stable_charges": null, "transition_levels": [{"charges": "+1/0", "above_valence_band_eV": null, "below_conduction_band_eV": null}, {"charges": "0/-1", "above_valence_band_eV": null, "below_conduction_band_eV": null}, {"charges": "-1/-2", "above_valence_band_eV": 2.17, "below_conduction_band_eV": 3.42, "kind": "hole localised at the defect"}], "formation_energy_with_fermi_level_at_valence_band_top_eV": {"+1": 2.82, "0": null, "-1": 4.54, "-2": 6.71}, "formation_energy_with_fermi_level_in_mid_gap_eV": 1.12, "growth_for_these_energies": {"favours_the_defect": "most", "chemical_potentials_from_elements_at_0_K_eV": {"Ca": -6.07}, "in_equilibrium_with": ["O₂ gas at 1000 K and 1 bar", "solid CaSiO₃ from the Materials Project", "solid CaF₂ from the Materials Project", "solid CaNb₂O₆ from the Materials Project"]}, "opposite_growth": {"chemical_potentials_from_elements_at_0_K_eV": {"Ca": -2.68}, "in_equilibrium_with": ["solid Ca₄Si₂O₇F₂ from the Materials Project", "solid Nb₅Si₃ from the Materials Project", "solid CaNb₂O₄ from the Materials Project", "solid Ca₂SiO₄ from the Materials Project"], "adds_to_formation_energy_eV": 3.38}, "unpaired_electrons": {"+1": 1, "0": 0, "-1": 1, "-2": 0}, "capture_of_a_carrier": {"charge_before": -1, "captures": "electron", "zero_phonon_line_eV": 3.42, "relaxation_energy_eV": 1.35, "mean_phonon_energy_meV": 73, "huang_rhys_factor": 18.5, "classical_barrier_to_nonradiative_capture_eV": 0.79, "emission_peak_if_radiative_eV": 2.07, "emission_width_at_300_K_eV": 0.78}}, "ground_state": {"method": "r²SCAN", "program": "our DFT code", "energy_above_hull_meV_per_atom": 0, "magnetic_order": "none"}, "notes_on_the_results": {"notes": ["Charges from +4 to −2 were calculated, in a supercell of 120 atoms whose images lie 10.9 Å apart. There, at one mean-value k-point, away from Γ, VASP relaxed 53 defect structures with PBEsol, and then, with r²SCAN, the best at each charge that the defect held. A relaxation stops, often at its first step in the second functional, once it is predicted to gain under 4 meV more in the first or 8 meV in the second, and that gain is counted. One that runs out of steps may have up to 50 meV left. The size correction (after Kumagai and Oba) uses a static permittivity of 9.5 to 13.3 by axis. Of three sites it is on the one that is lowest at a charge of −2, by 0.54 and 0.99 eV in PBEsol. Its other charges were started only there, and on another site its levels may differ. Of the seven sites that Ca has, only three were calculated.", "Aligned by the mean electrostatic potential, HSE06's valence-band top lies 0.78 eV below r²SCAN's, and its conduction-band bottom 0.45 eV above r²SCAN's, whose gap is 4.36 eV with the supercell's settings. Unless it is said below, a deep level stays put while those edges move, so its depth changes by that edge's shift.", "The charges' crossing (+1/−2) lies 1.30 eV above the valence-band top. At the level (−1/−2) the hole is localised on a single O (one with 2 Ca and 1 Si neighbours). Its energy is taken from the orbital that it empties, in the distorted cell with that orbital filled, since r²SCAN would spread it out, and moves with the valence-band top from r²SCAN to HSE06.", "At a charge of −2, its 6 nearest O (at first 2.29 to 2.55 Å away) move by up to 0.5 Å outwards, and its nearest F (at first 2.38 Å away) moves about 0.25 Å outwards. At a charge of +1, with one unpaired electron and 65% of the atoms' spin on two O, one O atom nearby moves 1.4 Å, and then has 1 O at 1.37 Å, while one other O atom moves 1.2 Å towards the site. At a charge of −1 the defect has the localised hole. 81% of its orbital is on one O, with 10% on another O nearby. The first O's bond to Si, of 1.59 Å, lengthens by 0.07 Å, and its 2 bonds to Ca, of 2.23 to 2.39 Å, lengthen by between 0.14 and 0.31 Å. The O moves 0.20 Å relative to those neighbours.", "At a charge of −1 the defect can capture an electron from the conduction-band bottom, which frees 3.42 eV. The atoms then move, by 2.4 amu^½ Å in mass-weighted distance, and give 1.35 eV to phonons, so the emission peaks at 2.07 eV. Of that relaxation, 0.38 eV is the correction for the cell's size, mostly for the ions' polarisation beyond it. The motion and its forces are only those within the cell. By the forces that set off that motion, the phonons' mean energy is 73 meV, and so the Huang–Rhys factor is 19. That makes the band 0.74 eV wide at half its height in the cold, and 0.78 eV at 300 K. The two states' parabolas cross 0.79 eV up, which is the classical barrier to capture without light. Any error in HSE06's gap passes into these energies. Stiff modes rule the phonons' mean energy, so the Huang–Rhys factor is a lower bound. The electron is taken from its band's edge, though by this method it first traps itself in this crystal, by 1.17 eV, which would lower the zero-phonon line by as much. In our tests in GaN, this method's emission peaks were 0.15 to 0.9 eV too low.", "These further numbers aren't settled. A state at a charge of +2 isn't counted, since this method can't put a further, loosely held hole on the same footing as the trapped first one. If it is counted, then by r²SCAN's own states, at +4, +3, +2, +1, 0, −1 and −2, without the trapped one, (+2/+1) lies 0.77 eV above the valence-band top.", "The closed shell at a charge of 0 came out unstable beside a stable open one, from whose structure it wasn't started. So a lower form or spin of it may have been missed, and its energy and levels aren't settled. By this method a hole also traps itself in the perfect crystal, by 1.06 eV, so no more than the rest of its depth binds it to the defect.", "These numbers aren't settled, and are only for information. The charges that came out stable are +1, −1 and −2. With the Fermi level at the valence-band top, the formation energy came out at 3.92 eV at a charge of 0. Counted from the valence-band top, the runs put the level (+1/−1) at 0.86 eV.", "F₂ and O₂ are taken as no richer than at 1000 K and 1 bar, and all else is at 0 K. With the Fermi level less than 2.23 eV below the conduction-band bottom its energy is below zero, so it would form until it had pushed the Fermi level back."]}, "run_times": {"this_property": ["Our DFT code, r²SCAN single point (60 atoms, 20 k-points): 20 s on 16 vCPUs (AMD EPYC).", "Our DFT code, HSE06 single point with band energies (60 atoms, 6 k-points, bands at 3 k-points): 11 min on 16 vCPUs (AMD EPYC).", "Our DFT code, r²SCAN single point with band energies (60 atoms, 36 k-points, bands at 4 k-points): 36 s on 16 vCPUs (AMD EPYC).", "Our DFT code, r²SCAN DFPT Γ-point phonons, permittivity and Born charges with their ground state (60 atoms, 20 k-points, further k-points of its own for the field's response): 9.6 min on 16 vCPUs (AMD EPYC).", "pydefect, finite-size charge corrections, 52 runs: 2 to 5 s each on 4 vCPUs, summing to 2.2 min.", "Its runs, timed or not, include those on the perfect crystal, and any on an element, but not those behind its hull of competing phases."]}}